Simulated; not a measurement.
{"formula": "CuCrHfS4", "space_group": "Imma", "property": "band gap and magnetic moments under pressure", "method": {"name": "r²SCAN, from cells of slightly less and more volume with the shape and atoms relaxed, at 0 K", "program": "dft", "known_error": "In our tests of r²SCAN on nine mostly stiff crystals without moments, the gap's dE/d ln V was on average 1.0 eV from the measured one and its dE/dP 7 meV per GPa, though a soft crystal's error per GPa can be many times that, and those tests say nothing of a magnet's slopes."}, "notes": ["The slopes leave out spin–orbit coupling, which can change them.", "The remaining notes are on the crystal's structure and ground state.", "r²SCAN can choose the wrong magnetic order, or give one to a crystal that really has none."], "caution": "The crystal's structure or ground state is in some doubt; see the notes after the results.", "values": {"gap_slope_with_pressure_meV_per_GPa": -27.8, "gap_slope_with_log_volume_eV": 2.56, "least_direct_gap_slope_with_log_volume_eV": 2.56, "log_moment_slope_with_log_volume": 0.44, "hydrostatic_bulk_modulus_GPa": 92.2}, "structure": {"cell": {"a": 7.184, "b": 7.208, "c": 10.077}, "sites": [["Cu", "4e", 0, 0.25, 0.6302], ["Cr", "4c", 0.25, 0.25, 0.25], ["Hf", "4a", 0, 0, 0], ["S", "8h", 0, 0.0201, 0.2507], ["S", "8i", 0.2473, 0.25, 0.0075]], "relaxed_in": "r²SCAN", "starting_structure": "a calculated one from the Materials Project"}, "ground_state": {"method": "r²SCAN", "program": "dft", "energy_above_hull_meV_per_atom": 0, "band_gap_eV": 0.47, "band_gap_with_spin_orbit_eV": 0.47, "magnetic_order": "antiferromagnetic"}, "notes_on_the_results": {"notes": ["With 2% less and more volume (steps of 0.02 in ln V), and the shape and atoms relaxed, in the same magnetic order, the pressure changes by +1.93 and −1.76 GPa, which is a bulk modulus of 92.2 GPa. Each 1% of volume changes a by 0.32%, b by 0.31% and c by 0.37%.", "The r²SCAN gap changes by −52 meV when squeezed and by +50 meV when stretched, so dE/d ln V is 2.56 eV and dE/dP is −27.8 meV per GPa.", "The gap stays direct, so the least direct gap has nearly the same slope.", "The integral of the spin density's size, which is 0.50 μB per atom, changes by −0.87% when squeezed and by +0.88% when stretched, so d ln m/d ln V is 0.44.", "The remaining notes are on the crystal's structure and ground state.", "The crystal's relaxation began in space group Ima2 with 14 atoms in the primitive cell, and ended within 0.03 Å of the higher symmetry of space group Imma.", "Without a U, the gap in r²SCAN of a compound with moments on an open d shell can be several times too narrow."]}, "run_times": {"this_property": ["r²SCAN relaxation in a fixed cell, 6 runs (28 atoms, 90 k-points, spin-polarised): from 38 s (1 step) to 92 s (4 steps) on 16 vCPUs (AMD EPYC), summing to 6.7 min.", "r²SCAN single point with band energies, 3 runs (28 atoms, 90 k-points, bands at 33 k-points, spin-polarised): 41 to 65 s each on 16 vCPUs (AMD EPYC), summing to 2.5 min.", "Together these used 2.5 vCPU-hours."]}}